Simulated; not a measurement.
{"material": "La₀.₅Y₀.₅Al₀.₅In₀.₅O₃/LaAl₀.₇₅Y₀.₂₅O₃ on SrTiO₃(001)", "family": "junctions of perovskite oxides", "design": {"substrate": "SrTiO3", "face": "001", "first": "La0.5Y0.5Al0.5In0.5O3", "second": "LaAl0.75Y0.25O3"}, "junction": "La₀.₅Y₀.₅Al₀.₅In₀.₅O₃/LaAl₀.₇₅Y₀.₂₅O₃ on SrTiO₃(001)", "structure": "perovskite", "substrate": "SrTiO₃", "face": "(001)", "method": {"program": "dft", "version": "0.2.0 for most permittivities and relaxations of superlattices", "settings": "PAW at 520 eV. Each layer is relaxed in r²SCAN as a strained bulk crystal. Its band edges are those of a dielectric-dependent hybrid, which is PBE0 with its share of exact exchange set once to the inverse of the layer's electronic permittivity in r²SCAN. r²SCAN adds the shifts from a finer k-mesh and from spin–orbit coupling. The potentials at the atoms of an r²SCAN superlattice line up the two layers, whose middles are held while the interfaces relax, and the barriers are the mean of its two interfaces'."}, "check_against_measurements": {"summary": "The barrier for holes was compared with five measured junctions (Schafranek et al., 2011; Treske et al., 2015; Baniecki et al., 2017; Kim et al., 2019; Hoffmann et al., 2026), which are too few for a verdict. Two of the five are photoemission values that their authors think 0.3 and 0.4 eV too small, and two more junctions were left out since laboratories disagree. Its mean error was 0.58 eV in a value, more than the measured values' mean size of 0.34 eV, and 0.43 eV in a change between two junctions, which beats predicting no change (0.73 eV) only through one of the five. Two barriers calculated as 1.1 eV were measured as 0.16 and 0.30 eV, and one calculated as −0.54 eV as 0.15 eV. HSE06, which hadn't been chosen beforehand, did better on the same five, with 0.37 eV in a value and 0.16 eV in a change. The barrier for electrons did worse than predicting no change, with a mean error of 1.2 eV on six junctions, whose values were derived from valence offsets and gaps, or from tunnelling fits that their authors call underestimates (Kim et al., 2017 and 2019; Cho et al., 2021). Alloys and the gaps are unchecked.", "properties": {"barrier for holes": {"bar": "missed, with too few cases, an error in a change of 0.43 eV, against a bar of 0.35 and 0.73 for predicting no change, and an error in a value of 0.58 eV, against a bar of 0.17", "least_change_taken_as_resolved": "0.75 eV"}}, "failed": {"barrier for electrons": "an error in a change of 0.83 eV, against a bar of 0.13 and 0.27 for predicting no change"}}, "warnings": "An alloy is one small ordered cell, the interfaces are undoped, and the atoms don't vibrate. Whether a layer could be grown, or would relax its strain, separate or take another structure, is untested. Each bulk layer keeps a centre of inversion, so a ferroelectric is calculated unpolarised. The superlattice's free planes can polarise. In five junctions with a titanate, barring their moves in the plane changed the r²SCAN line-up by up to 0.05 eV. Relaxed in the DFT code's r²SCAN, eleven alloys' lattice constants lay from 0.1% below to 0.8% above the interpolated ones, so an alloy's strains can be out by that much. Two B cations in equal amounts are in rock-salt order, whose gap may be far from a random alloy's. The layers share an AO plane at one interface and a BO₂ plane at the other, and the barriers are the mean of the two. Those planes leave no charge even where the cations' valences differ, so any electron gas is left out.", "definitions": "The barrier for electrons is the second layer's conduction edge less the first's, and that for holes is the first's valence edge less the second's. Of the four methods, the last is the result, and the only one that the check against measurements speaks of. The substrate only sets the lattice in the plane. Strain is positive under tension, against a lattice that in an alloy is interpolated linearly between calculated ones.", "barriers_from_the_first_layer_into_the_second_eV": {"r²SCAN": {"electrons": 0.081, "holes": -0.097}, "HSE06": {"electrons": 0.262, "holes": -0.097}, "dielectric-dependent hybrid": {"electrons": 0.244, "holes": -0.166}, "that hybrid with spin–orbit coupling": {"electrons": 0.245, "holes": -0.162}}, "calculated_alignment": "staggered (type II)", "layers": [{"material": "La₀.₅Y₀.₅Al₀.₅In₀.₅O₃", "is_an_ordered_model_of_an_alloy": true, "strains_along_the_cell_vectors_in_the_plane_percent": [-0.09, -0.09], "principal_strains_in_the_plane_percent": [-0.09, -0.09], "strain_along_the_growth_percent": 0.74, "mean_bonds_A": {"In–O": 2.153, "Al–O": 1.925}, "mean_B_O_B_angles_degrees": {"in the plane": 148.2, "across the plane": 146.7}, "electronic_permittivity_r2scan": 4.2, "share_of_exact_exchange": 0.238, "orbitals_of_the_edges_r2scan": {"valence": {"O 2p": 0.944, "In 4d": 0.013, "La 5p": 0.021, "La 5d": 0.007}, "conduction": {"O 2s": 0.273, "O 2p": 0.137, "In 5s": 0.257, "Al 3s": 0.062, "La 5s": 0.012, "La 6s": 0.128, "La 5d": 0.006, "La 4f": 0.023, "Y 4s": 0.006, "Y 5s": 0.091}}, "gap_eV": {"r²SCAN": 4.754, "HSE06": 5.702, "dielectric-dependent hybrid": 6.326, "that hybrid with spin–orbit coupling": 6.322}, "structure_before_relaxing_A": {"symbols": ["O", "O", "O", "O", "O", "O", "O", "O", "O", "O", "O", "O", "In", "Al", "Al", "In", "La", "Y", "La", "Y"], "cell": [[5.524, 0.0, 0.0], [0.0, 5.524, 0.0], [0.0, 0.0, 7.824246]], "positions": [[1.2429, 1.5191, -0.195586], [4.0049, 1.2429, 0.195586], [1.5191, 4.2811, -0.195586], [4.2811, 4.0049, 0.195586], [0.276229, 0.0, 1.956062], [2.485771, 2.762, 1.956062], [1.2429, 1.5191, 4.107709], [4.0049, 1.2429, 3.716537], [1.5191, 4.2811, 4.107709], [4.2811, 4.0049, 3.716537], [-0.276229, 0.0, 5.868185], [3.038229, 2.762, 5.868185], [0.0, 0.0, 0.0], [2.762, 2.762, 0.0], [0.0, 0.0, 3.912123], [2.762, 2.762, 3.912123], [2.762, 0.0, 1.956062], [0.0, 2.762, 1.956062], [2.762, 0.0, 5.868185], [0.0, 2.762, 5.868185]]}, "structure_after_relaxing_A": {"symbols": ["O", "O", "O", "O", "O", "O", "O", "O", "O", "O", "O", "O", "In", "Al", "Al", "In", "La", "Y", "La", "Y"], "cell": [[5.524, 0.0, 0.0], [0.0, 5.524, 0.0], [-0.11397, 0.051549, 7.878044]], "positions": [[1.112671, 1.755928, 7.400552], [3.826182, 1.247788, 0.421496], [1.583848, 4.32776, 7.456548], [4.297359, 3.81962, 0.477492], [0.439626, 0.262443, 2.092312], [2.099672, 2.868949, 1.848297], [0.938807, 1.632084, 4.378822], [3.940781, 1.09168, 3.577415], [1.469249, 4.483868, 4.30063], [4.471223, 3.943464, 3.499222], [4.970404, -0.210894, 5.785733], [3.310358, 2.7066, 6.029748], [-0.0, -0.0, 0.0], [2.762, 2.762, -0.0], [-0.056985, 0.025774, 3.939022], [2.705015, 2.787774, 3.939022], [2.777415, -0.216344, 1.964395], [-0.125397, 2.49613, 2.003098], [2.632615, 0.267893, 5.913649], [0.011427, 3.079419, 5.874947]]}}, {"material": "LaAl₀.₇₅Y₀.₂₅O₃", "is_an_ordered_model_of_an_alloy": true, "strains_along_the_cell_vectors_in_the_plane_percent": [0.04, 0.04], "principal_strains_in_the_plane_percent": [0.04, 0.04], "strain_along_the_growth_percent": 0.94, "mean_bonds_A": {"Al–O": 1.936, "Y–O": 2.175}, "mean_B_O_B_angles_degrees": {"in the plane": 158.1, "across the plane": 160.2}, "electronic_permittivity_r2scan": 4.4, "share_of_exact_exchange": 0.227, "orbitals_of_the_edges_r2scan": {"valence": {"O 2p": 0.948, "Y 4p": 0.006, "La 5p": 0.011, "La 5d": 0.017, "La 4f": 0.015}, "conduction": {"O 2s": 0.031, "O 2p": 0.055, "Y 4d": 0.008, "La 5d": 0.556, "La 4f": 0.349}}, "gap_eV": {"r²SCAN": 4.739, "HSE06": 5.867, "dielectric-dependent hybrid": 6.405, "that hybrid with spin–orbit coupling": 6.404}, "structure_before_relaxing_A": {"symbols": ["O", "O", "O", "O", "O", "O", "O", "O", "O", "O", "O", "O", "Al", "Al", "Al", "Y", "La", "La", "La", "La"], "cell": [[5.524, 0.0, 0.0], [0.0, 5.524, 0.0], [0.0, 0.0, 7.807303]], "positions": [[1.2429, 1.5191, -0.19519], [4.0049, 1.2429, 0.19519], [1.5191, 4.2811, -0.19519], [4.2811, 4.0049, 0.19519], [0.27619, 0.0, 1.951826], [2.48581, 2.762, 1.951826], [1.2429, 1.5191, 4.098842], [4.0049, 1.2429, 3.708462], [1.5191, 4.2811, 4.098842], [4.2811, 4.0049, 3.708462], [-0.27619, 0.0, 5.855478], [3.03819, 2.762, 5.855478], [0.0, 0.0, 0.0], [2.762, 2.762, 0.0], [0.0, 0.0, 3.903652], [2.762, 2.762, 3.903652], [2.762, 0.0, 1.951826], [0.0, 2.762, 1.951826], [2.762, 0.0, 5.855478], [0.0, 2.762, 5.855478]]}, "structure_after_relaxing_A": {"symbols": ["O", "O", "O", "O", "O", "O", "O", "O", "O", "O", "O", "O", "Al", "Al", "Al", "Y", "La", "La", "La", "La"], "cell": [[5.524, 0.0, 0.0], [0.0, 5.524, 0.0], [-0.009421, 0.069763, 7.882294]], "positions": [[1.377242, 1.430141, 7.623683], [4.162093, 1.383764, 0.21882], [1.352486, 4.209999, 7.663473], [4.137337, 4.163622, 0.258611], [0.348411, 0.084606, 1.904358], [2.433831, 2.761763, 1.794192], [0.937562, 1.626847, 4.188165], [3.945775, 0.991507, 3.679326], [1.568804, 4.602255, 4.202967], [4.577017, 3.966916, 3.694128], [5.166168, -0.014844, 5.977936], [3.080748, 2.832, 6.088102], [0.0, -0.0, -0.0], [2.762, 2.762, 0.0], [-0.00471, 0.034881, 3.941147], [2.75729, 2.796881, 3.941147], [2.765345, -0.028547, 1.866879], [-0.008903, 2.687828, 1.879605], [2.749234, 0.098309, 6.015415], [-0.000518, 2.905934, 6.002688]]}}], "superlattice": {"thicknesses_A": {"La₀.₅Y₀.₅Al₀.₅In₀.₅O₃": 21.7, "LaAl₀.₇₅Y₀.₂₅O₃": 25.6}, "atoms_held": [1, 3, 6, 8, 11, 14, 17, 20, 23, 26, 29, 31, 34, 36, 39, 42, 45, 48, 51, 53, 56, 59, 63, 66, 70, 73, 76, 79, 82, 85, 89, 92, 95, 98, 102, 105, 108, 111, 115, 118], "structure_before_relaxing_A": {"symbols": ["O", "O", "O", "O", "O", "O", "O", "O", "O", "O", "O", "O", "O", "O", "O", "O", "O", "O", "O", "O", "O", "O", "O", "O", "O", "O", "O", "O", "O", "O", "O", "O", "O", "In", "In", "In", "Al", "Al", "Al", "Al", "Al", "In", "In", "In", "La", "La", "La", "Y", "Y", "Y", "La", "La", "Y", "Y", "Y", "O", "O", "O", "O", "O", "O", "O", "O", "O", "O", "O", "O", "O", "O", "O", "O", "O", "O", "O", "O", "O", "O", "O", "O", "O", "O", "O", "O", "O", "O", "O", "O", "O", "O", "O", "O", "O", "O", "O", "Al", "Al", "Al", "Al", "Al", "Al", "Al", "Al", "Al", "Al", "Y", "Y", "Y", "La", "La", "La", "La", "La", "La", "La", "La", "La", "La", "La", "La", "La"], "cell": [[5.524, 0.0, 0.0], [0.0, 5.524, 0.0], [-0.344036, 0.36849, 47.282076]], "positions": [[0.882605, 2.072869, 46.804584], [1.112671, 1.755928, 7.400552], [0.998701, 1.807477, 15.278596], [3.712212, 1.299337, 8.29954], [3.598242, 1.350886, 16.177584], [1.353782, 4.644701, 46.86058], [1.583848, 4.32776, 7.456548], [1.469878, 4.379309, 15.334592], [4.183389, 3.871169, 8.355536], [4.069419, 3.922718, 16.23358], [0.439626, 0.262443, 2.092312], [0.325656, 0.313992, 9.970356], [0.211686, 0.365541, 17.8484], [2.099672, 2.868949, 1.848297], [1.985702, 2.920498, 9.726341], [1.871732, 2.972047, 17.604385], [0.938807, 1.632084, 4.378822], [0.824837, 1.683633, 12.256866], [0.710867, 1.735182, 20.13491], [3.940781, 1.09168, 3.577415], [3.826811, 1.143229, 11.455459], [3.712841, 1.194778, 19.333503], [1.469249, 4.483868, 4.30063], [1.355279, 4.535417, 12.178674], [1.241309, 4.586966, 20.056718], [4.471223, 3.943464, 3.499222], [4.357253, 3.995013, 11.377266], [4.243283, 4.046562, 19.25531], [4.970404, 5.313106, 5.785733], [4.856434, 5.364655, 13.663777], [3.310358, 2.7066, 6.029748], [3.196388, 2.758149, 13.907792], [3.082418, 2.809698, 21.785836], [0.0, 0.0, -0.0], [5.41003, 5.575549, 7.878044], [5.29606, 5.627098, 15.756088], [2.64803, 2.813549, 7.878044], [2.53406, 2.865098, 15.756088], [5.467015, 5.549774, 3.939022], [5.353045, 5.601323, 11.817066], [5.239075, 5.652872, 19.69511], [2.705015, 2.787774, 3.939022], [2.591045, 2.839323, 11.817066], [2.477075, 2.890872, 19.69511], [2.777415, 5.307656, 1.964395], [2.663445, 5.359205, 9.842439], [2.549475, 5.410754, 17.720483], [5.398603, 2.49613, 2.003098], [5.284633, 2.547679, 9.881142], [5.170663, 2.599228, 17.759186], [2.632615, 0.267893, 5.913649], [2.518645, 0.319442, 13.791693], [0.011427, 3.079419, 5.874947], [5.421457, 3.130968, 13.752991], [5.307487, 3.182517, 21.631035], [1.07089, 1.519579, 23.376584], [1.061469, 1.589342, 31.258878], [1.052048, 1.659105, 39.141172], [3.84632, 1.542965, 23.854015], [3.836899, 1.612728, 31.736309], [3.827478, 1.682491, 39.618603], [4.162093, 1.383764, 0.21882], [1.046134, 4.299437, 23.416374], [1.036713, 4.3692, 31.298668], [1.027292, 4.438963, 39.180962], [3.821564, 4.322823, 23.893806], [3.812143, 4.392586, 31.7761], [3.802722, 4.462349, 39.658394], [4.137337, 4.163622, 0.258611], [0.032638, 0.243807, 25.539553], [0.023217, 0.31357, 33.421847], [0.013796, 0.383333, 41.304141], [2.118058, 2.920964, 25.429387], [2.108637, 2.990727, 33.311681], [2.099216, 3.06049, 41.193975], [0.621789, 1.786048, 27.82336], [0.612368, 1.855811, 35.705654], [0.602947, 1.925574, 43.587948], [3.630002, 1.150708, 27.314521], [3.620581, 1.220471, 35.196815], [3.61116, 1.290234, 43.079109], [1.253031, 4.761456, 27.838162], [1.24361, 4.831219, 35.720456], [1.234189, 4.900982, 43.60275], [4.261244, 4.126117, 27.329323], [4.251823, 4.19588, 35.211617], [4.242402, 4.265643, 43.093911], [4.859816, 5.598594, 21.730837], [4.850395, 5.668357, 29.613131], [4.840974, 5.73812, 37.495425], [4.831553, 5.807883, 45.377719], [2.764975, 2.991201, 29.723297], [2.755554, 3.060964, 37.605591], [2.746133, 3.130727, 45.487885], [5.208227, 5.683201, 23.635195], [5.198806, 5.752964, 31.517489], [5.189385, 5.822727, 39.399783], [2.446227, 2.921201, 23.635195], [2.436806, 2.990964, 31.517489], [2.427385, 3.060727, 39.399783], [2.762, 2.762, 0.0], [5.203517, 5.718082, 27.576342], [5.194096, 5.787845, 35.458636], [5.184675, 5.857608, 43.34093], [2.441517, 2.956082, 27.576342], [2.432096, 3.025845, 35.458636], [2.422675, 3.095608, 43.34093], [2.449572, 5.654654, 25.502074], [2.440151, 5.724417, 33.384368], [2.43073, 5.79418, 41.266662], [5.199324, 2.847029, 25.5148], [5.189903, 2.916792, 33.397094], [5.180482, 2.986555, 41.279388], [2.442882, 0.187747, 21.768316], [2.433461, 0.25751, 29.65061], [2.42404, 0.327273, 37.532904], [2.414619, 0.397036, 45.415198], [5.207709, 3.065135, 29.637883], [5.198288, 3.134898, 37.520177], [5.188867, 3.204661, 45.402471]]}, "structure_after_relaxing_A": {"symbols": ["O", "O", "O", "O", "O", "O", "O", "O", "O", "O", "O", "O", "O", "O", "O", "O", "O", "O", "O", "O", "O", "O", "O", "O", "O", "O", "O", "O", "O", "O", "O", "O", "O", "In", "In", "In", "Al", "Al", "Al", "Al", "Al", "In", "In", "In", "La", "La", "La", "Y", "Y", "Y", "La", "La", "Y", "Y", "Y", "O", "O", "O", "O", "O", "O", "O", "O", "O", "O", "O", "O", "O", "O", "O", "O", "O", "O", "O", "O", "O", "O", "O", "O", "O", "O", "O", "O", "O", "O", "O", "O", "O", "O", "O", "O", "O", "O", "O", "Al", "Al", "Al", "Al", "Al", "Al", "Al", "Al", "Al", "Al", "Y", "Y", "Y", "La", "La", "La", "La", "La", "La", "La", "La", "La", "La", "La", "La", "La"], "cell": [[5.524, 0.0, 0.0], [0.0, 5.524, 0.0], [-0.344036, 0.36849, 47.282076]], "positions": [[0.906048, 1.988672, 46.950883], [1.112671, 1.755928, 7.400552], [1.000885, 1.805875, 15.277421], [3.712212, 1.299337, 8.29954], [3.591166, 1.362363, 16.207077], [1.340202, 4.644996, 46.954369], [1.583848, 4.32776, 7.456548], [1.463446, 4.383716, 15.342257], [4.183389, 3.871169, 8.355536], [4.055579, 3.935402, 16.275095], [0.415298, 0.239619, 2.149996], [0.325656, 0.313992, 9.970356], [0.190211, 0.381091, 17.882757], [2.085444, 2.858475, 1.905096], [1.985702, 2.920498, 9.726341], [1.852061, 2.982421, 17.622227], [0.917412, 1.63191, 4.396337], [0.824837, 1.683633, 12.256866], [0.668686, 1.774435, 20.156056], [3.919068, 1.083272, 3.610789], [3.826811, 1.143229, 11.455459], [3.680427, 1.188029, 19.405438], [1.452538, 4.477967, 4.333435], [1.355279, 4.535417, 12.178674], [1.233304, 4.616409, 20.087839], [4.453354, 3.935126, 3.537671], [4.357253, 3.995013, 11.377266], [4.229899, 4.0612, 19.352011], [4.957915, 5.311272, 5.804167], [4.856434, 5.364655, 13.663777], [3.305242, 2.705265, 6.047649], [3.196388, 2.758149, 13.907792], [2.996283, 2.883322, 21.769211], [-0.033672, -0.039088, 0.069072], [5.41003, 5.575549, 7.878044], [5.29002, 5.635518, 15.776134], [2.64803, 2.813549, 7.878044], [2.526698, 2.871221, 15.769605], [5.447713, 5.537717, 3.972422], [5.353045, 5.601323, 11.817066], [5.238728, 5.682588, 19.769184], [2.691492, 2.787115, 3.976223], [2.591045, 2.839323, 11.817066], [2.432626, 2.890472, 19.707009], [2.744608, 5.31178, 1.994891], [2.663445, 5.359205, 9.842439], [2.537219, 5.424095, 17.754827], [5.382647, 2.469434, 2.065786], [5.284633, 2.547679, 9.881142], [5.149535, 2.612088, 17.821227], [2.627459, 0.26797, 5.926738], [2.518645, 0.319442, 13.791693], [0.002523, 3.079467, 5.894434], [5.421457, 3.130968, 13.752991], [5.264503, 3.201998, 21.695435], [0.921736, 1.701993, 23.218057], [1.061469, 1.589342, 31.258878], [1.047308, 1.667354, 39.1225], [3.727562, 1.41975, 23.851992], [3.836899, 1.612728, 31.736309], [3.821227, 1.673307, 39.604604], [3.843029, 1.255396, 0.473231], [1.148162, 4.394389, 23.273385], [1.036713, 4.3692, 31.298668], [1.036269, 4.447687, 39.165104], [3.939009, 4.221262, 23.861566], [3.812143, 4.392586, 31.7761], [3.816373, 4.453997, 39.644863], [4.274608, 3.792766, 0.516172], [0.100334, 0.270628, 25.448269], [0.023217, 0.31357, 33.421847], [0.042393, 0.399933, 41.2794], [2.104119, 2.960109, 25.364492], [2.108637, 2.990727, 33.311681], [2.08332, 3.06819, 41.180088], [0.65134, 1.758789, 27.834714], [0.612368, 1.855811, 35.705654], [0.642294, 1.899198, 43.606882], [3.668822, 1.162694, 27.264638], [3.620581, 1.220471, 35.196815], [3.647506, 1.354638, 42.964888], [1.244055, 4.735325, 27.847215], [1.24361, 4.831219, 35.720456], [1.184332, 4.872096, 43.598647], [4.256427, 4.141089, 27.266344], [4.251823, 4.19588, 35.211617], [4.199379, 4.309879, 42.966044], [4.822016, 5.497408, 21.674561], [4.841982, 5.661127, 29.601486], [4.840974, 5.73812, 37.495425], [4.702993, 5.751286, 45.240602], [2.770593, 2.987794, 29.706194], [2.755554, 3.060964, 37.605591], [2.860719, 3.03172, 45.499496], [5.213412, 5.70588, 23.561396], [5.198806, 5.752964, 31.517489], [5.197757, 5.823226, 39.383602], [2.467036, 2.946896, 23.544703], [2.436806, 2.990964, 31.517489], [2.424494, 3.06107, 39.392464], [2.726656, 2.735063, 0.08481], [5.213637, 5.709076, 27.582705], [5.194096, 5.787845, 35.458636], [5.168816, 5.868558, 43.259331], [2.449102, 2.942755, 27.536509], [2.432096, 3.025845, 35.458636], [2.439173, 3.123881, 43.328966], [2.498252, 5.589612, 25.481388], [2.440151, 5.724417, 33.384368], [2.447045, 5.792846, 41.232454], [5.201056, 2.793752, 25.443095], [5.189903, 2.916792, 33.397094], [5.180742, 2.981067, 41.247228], [2.436591, 0.31402, 21.730643], [2.425077, 0.253262, 29.644872], [2.42404, 0.327273, 37.532904], [2.345104, 0.528671, 45.330935], [5.215369, 3.060401, 29.622449], [5.198288, 3.134898, 37.520177], [5.218331, 3.286899, 45.347867]]}}, "run_times": ["r²SCAN relaxation of a strained layer in the DFT code, 4 runs (20 atoms): 37 to 305 s each on 16 vCPUs (AMD EPYC, Intel Xeon).", "r²SCAN bands and permittivity of a strained layer in the DFT code, 2 runs (20 atoms): 69 to 184 s each on 16 vCPUs (AMD EPYC, Intel Xeon).", "r²SCAN, HSE06, dielectric-dependent hybrid and spin–orbit levels of a strained layer in the DFT code, 2 runs (20 atoms): 133 to 187 s each on 16 vCPUs (AMD EPYC, Intel Xeon).", "r²SCAN relaxation of the superlattice (120 atoms): 206 s on 16 vCPUs (Intel Xeon)."]}